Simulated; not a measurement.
{"formula": "MgSiO3", "space_group": "C2/c", "property": "phonon spectrum", "method": {"name": "harmonic phonons by finite displacements in r²SCAN", "program": "The DFT code for the forces and phonopy 4.13 for the interpolation, with our own scripts for the force constants and sums", "known_error": "In our tests of r²SCAN on insulators without moments, the highest optical frequency at Γ, without any longitudinal shift, was typically 1.3% from the measured one (91 crystals) and the entropy at 298 K 1.2% (62), with nine in ten within about 6 and 4%, but one soft polar mode was 30% too low."}, "notes": ["The force constants are from frozen waves at 9 distinct wavevectors, on a superlattice that is at least 12 Å across.", "The LO–TO splitting is from Born charges and ε∞ found by perturbation theory with r²SCAN.", "The optical frequencies at Γ are without the shift of the longitudinal modes.", "The sums over the modes are given whether or not the crystal survives to each temperature, and leave out anharmonicity and thermal expansion.", "An instability between the calculated wavevectors could be missed, as could a weak one to a uniform strain.", "The Debye temperature is that of a Debye spectrum with the same mean frequency, and can lie far from the usual one, which rests on the sound waves.", "The dispersion's lines are in the reciprocal axes of the conventional cell, and run from Γ up to the wave that doubles the primitive cell. A point with * is interpolated, which is least sure for the lowest branches, and can make a real mode imaginary. At ζ = 0 the longitudinal modes have their shift for that direction.", "Wavevectors q are in the reciprocal axes of the conventional cell.", "The remaining notes are on the crystal's structure and ground state.", "A real form can lie above another if it is made at high pressure or temperature. DFT can also misrank two forms, as r²SCAN puts rutile above anatase, and hcp Co above bcc.", "The gap in r²SCAN is typically 20 to 30% too narrow, by our tests."], "values": {"has_imaginary_modes": false, "highest_frequency_cm-1": 1147, "optical_frequencies_at_gamma_cm-1": [168, 171, 205, 215, 219, 223, 234, 236, 244, 250, 279, 286, 306, 314, 320, 328, 329, 344, 353, 356, 363, 367, 379, 379, 388, 398, 426, 443, 450, 459, 460, 467, 491, 495, 505, 529, 535, 540, 554, 572, 594, 661, 677, 726, 756, 842, 843, 884, 890, 904, 920, 930, 1001, 1032, 1041, 1050, 1072], "highest_longitudinal_frequency_at_gamma_cm-1": 1139, "frequencies_at_zone_boundary_cm-1": {"q = (1/2, 1/2, 0)": [105, 119, 122, 140, 177, 207, 207, 214, 226, 227, 245, 246, 258, 275, 286, 291, 304, 309, 337, 343, 348, 348, 357, 365, 370, 383, 398, 410, 415, 417, 439, 448, 461, 462, 481, 490, 495, 514, 529, 530, 541, 555, 585, 599, 657, 681, 745, 752, 842, 844, 894, 900, 913, 922, 967, 991, 1030, 1041, 1061, 1135], "q = (1, 0, 0)": [126, 140, 150, 161, 166, 193, 206, 219, 229, 230, 232, 254, 272, 282, 284, 284, 290, 300, 305, 333, 341, 346, 352, 377, 384, 402, 413, 417, 418, 431, 433, 439, 454, 466, 477, 487, 509, 511, 513, 515, 550, 559, 570, 600, 680, 682, 736, 751, 841, 844, 898, 901, 911, 928, 946, 998, 1020, 1038, 1054, 1147], "q = (0, 0, 1/2)": [143, 143, 167, 167, 192, 192, 206, 206, 256, 256, 262, 262, 276, 276, 295, 295, 305, 305, 314, 314, 334, 334, 339, 339, 350, 350, 370, 370, 425, 425, 439, 439, 459, 459, 481, 481, 502, 502, 534, 534, 559, 559, 594, 594, 711, 711, 714, 714, 879, 879, 909, 909, 927, 927, 968, 968, 1046, 1046, 1071, 1071], "q = (1/2, 1/2, 1/2)": [154, 170, 181, 186, 194, 203, 213, 224, 224, 234, 251, 252, 256, 274, 290, 299, 302, 308, 318, 322, 325, 327, 349, 358, 360, 380, 384, 391, 406, 420, 424, 437, 461, 464, 475, 478, 506, 508, 521, 537, 549, 563, 573, 591, 703, 706, 723, 724, 878, 884, 897, 904, 935, 951, 956, 960, 1036, 1042, 1074, 1074], "q = (1, 0, 1/2)": [175, 175, 196, 196, 202, 202, 212, 212, 226, 226, 248, 248, 265, 265, 271, 271, 297, 297, 311, 311, 337, 337, 367, 367, 379, 379, 407, 407, 424, 424, 427, 427, 456, 456, 484, 484, 496, 496, 512, 512, 560, 560, 582, 582, 689, 689, 738, 738, 882, 882, 902, 902, 927, 927, 967, 967, 1040, 1040, 1074, 1074]}, "dispersion_cm-1": {"(ζ, 0, 0)": {"ζ = 0": [0, 0, 0, 168, 171, 205, 219, 223, 224, 235, 236, 244, 250, 279, 288, 306, 320, 328, 329, 334, 353, 356, 361, 367, 379, 379, 388, 396, 398, 439, 443, 450, 459, 467, 482, 491, 495, 505, 529, 535, 540, 570, 572, 594, 669, 677, 726, 756, 842, 843, 884, 890, 904, 920, 991, 1001, 1032, 1041, 1072, 1127], "ζ = 1/2*": [84, 90, 145, 168, 171, 191, 194, 219, 222, 231, 237, 249, 256, 282, 283, 299, 309, 310, 317, 328, 347, 356, 366, 378, 382, 393, 398, 410, 413, 426, 435, 447, 451, 471, 479, 491, 493, 508, 526, 528, 538, 566, 571, 596, 671, 686, 731, 754, 842, 844, 893, 900, 901, 931, 962, 997, 1032, 1035, 1064, 1138], "ζ = 1": [126, 140, 150, 161, 166, 193, 206, 219, 229, 230, 232, 254, 272, 282, 284, 284, 290, 300, 305, 333, 341, 346, 352, 377, 384, 402, 413, 417, 418, 431, 433, 439, 454, 466, 477, 487, 509, 511, 513, 515, 550, 559, 570, 600, 680, 682, 736, 751, 841, 844, 898, 901, 911, 928, 946, 998, 1020, 1038, 1054, 1147]}, "(0, ζ, 0)": {"ζ = 0": [0, 0, 0, 168, 171, 205, 215, 219, 223, 234, 236, 250, 260, 286, 299, 306, 314, 320, 328, 331, 344, 353, 363, 367, 369, 379, 379, 388, 398, 426, 444, 450, 459, 460, 491, 495, 505, 529, 535, 540, 552, 554, 577, 594, 661, 677, 742, 756, 842, 843, 884, 899, 920, 930, 949, 1001, 1032, 1041, 1050, 1136], "ζ = 1/2*": [80, 107, 138, 158, 173, 193, 205, 206, 213, 232, 243, 252, 269, 277, 281, 304, 312, 319, 325, 334, 345, 348, 350, 366, 375, 385, 387, 408, 410, 427, 435, 451, 456, 469, 481, 493, 496, 518, 530, 530, 547, 555, 584, 592, 663, 680, 747, 751, 842, 844, 891, 906, 908, 931, 946, 1002, 1032, 1042, 1045, 1140], "ζ = 1": [126, 140, 150, 161, 166, 193, 206, 219, 229, 230, 232, 254, 272, 282, 284, 284, 290, 300, 305, 333, 341, 346, 352, 377, 384, 402, 413, 417, 418, 431, 433, 439, 454, 466, 477, 487, 509, 511, 513, 515, 550, 559, 570, 600, 680, 682, 736, 751, 841, 844, 898, 901, 911, 928, 946, 998, 1020, 1038, 1054, 1147]}, "(0, 0, ζ)": {"ζ = 0": [0, 0, 0, 168, 171, 205, 219, 220, 223, 234, 236, 244, 250, 279, 286, 306, 315, 320, 328, 329, 344, 353, 356, 363, 367, 379, 379, 388, 398, 426, 443, 450, 459, 467, 474, 491, 505, 529, 535, 540, 541, 572, 594, 600, 677, 681, 726, 756, 842, 884, 890, 904, 920, 923, 952, 1001, 1032, 1041, 1072, 1101], "ζ = 1/4": [79, 95, 159, 173, 203, 204, 209, 218, 219, 236, 244, 250, 258, 271, 277, 291, 292, 305, 310, 327, 334, 334, 349, 366, 374, 378, 387, 408, 410, 417, 424, 456, 466, 474, 480, 483, 490, 516, 528, 540, 557, 558, 576, 613, 682, 690, 726, 745, 855, 889, 901, 910, 919, 929, 944, 994, 1035, 1047, 1066, 1092], "ζ = 1/2": [143, 143, 167, 167, 192, 192, 206, 206, 256, 256, 262, 262, 276, 276, 295, 295, 305, 305, 314, 314, 334, 334, 339, 339, 350, 350, 370, 370, 425, 425, 439, 439, 459, 459, 481, 481, 502, 502, 534, 534, 559, 559, 594, 594, 711, 711, 714, 714, 879, 879, 909, 909, 927, 927, 968, 968, 1046, 1046, 1071, 1071]}}, "density_of_states": {"bin_width_cm-1": 100, "percent_of_modes": [1, 8, 19, 18, 15, 12, 3, 4, 5, 8, 6, 1]}, "mean_frequency_cm-1": 500, "mean_frequency_by_element_cm-1": {"Mg": 324, "Si": 589, "O": 530}, "debye_temperature_of_the_mean_frequency_K": 960, "widest_gap_cm-1": 82, "branch_groups": [{"branches": 44, "range_cm-1": [0, 615], "kinetic_energy_percent": {"O": 58, "Mg": 27, "Si": 15}}, {"branches": 4, "range_cm-1": [657, 759], "kinetic_energy_percent": {"O": 55, "Si": 42}}, {"branches": 12, "range_cm-1": [841, 1147], "kinetic_energy_percent": {"O": 69, "Si": 31}}], "zero_point_energy_meV_per_atom": 93.0, "vibrational_free_energy_meV_per_atom": {"50 K": 93, "100 K": 93, "200 K": 88, "298 K": 78, "600 K": 16, "1000 K": -118}, "vibrational_entropy_J_per_K_mol_atoms": {"50 K": 0.3, "100 K": 1.8, "200 K": 7.2, "298 K": 12.7, "600 K": 26.1, "1000 K": 37.7}, "isochoric_heat_capacity_J_per_K_mol_atoms": {"50 K": 0.8, "100 K": 4.4, "200 K": 11.5, "298 K": 16.0, "600 K": 21.7, "1000 K": 23.6}, "isochoric_specific_heat_at_298_K_J_per_g_K": 0.795, "mean_on_site_force_constant_N_per_m": {"Mg": 174, "Si": 735, "O": 333}, "rms_displacement_along_one_axis_at_298_K_Å": {"Mg": 0.074, "Si": 0.058, "O": 0.071}, "rms_displacement_along_one_axis_at_0_K_Å": {"Mg": 0.05, "Si": 0.039, "O": 0.052}, "rms_displacement_by_axis_at_298_K_Å": {"Mg": {"a": 0.081, "b": 0.074, "c": 0.068}, "Si": {"a": 0.057, "b": 0.06, "c": 0.057}, "O": {"a": 0.071, "b": 0.073, "c": 0.069}}}, "measured": ["Measured on MgSiO3 (enstatite, Pbca): Debye temperature 719 K.", "Measured on MgSiO3 (Pbca): Debye temperature 732 K (single crystal, from elastic constants, mean sound speed from measured single-crystal elastic constants).", "Measured on MgSiO3 (enstatite, Pbca): heat capacity 83.09 J/(mol K) (298 K).", "Measured on MgSiO3 (enstatite, Pbca): heat capacity 81.84 J/(mol K) (298 K).", "Measured on MgSiO3 (phase not stated): heat capacity 16.39 J/(K·mol of atoms) (298 K).", "Measured on MgSiO3 (R-3): highest zone-centre phonon 802 cm⁻¹ (powder, 293 K, Raman spectroscopy).", "Measured on MgSiO3 (enstatite, Pbca): standard entropy 66.17 J/(mol K) (298 K, assessed for consistency with phase equilibria).", "Measured on MgSiO3 (enstatite, Pbca): standard entropy 67.9 J/(mol K) (298 K).", "Measured on MgSiO3 (enstatite, Pbca): standard entropy 66.3 J/(mol K) (298.15 K)."], "structure": {"cell": {"a": 9.39, "b": 8.818, "c": 4.993, "beta": 102.45}, "sites": [["Mg", "4e", 0, 0.0958, 0.25], ["Mg", "4e", 0, 0.7286, 0.25], ["Si", "8f", 0.2017, 0.4095, 0.2853], ["O", "8f", 0.1211, 0.2656, 0.1322], ["O", "8f", 0.1218, 0.0916, 0.6408], ["O", "8f", 0.1469, 0.4419, 0.5785]], "relaxed_in": "r²SCAN", "starting_structure": "a calculated one from the Materials Project"}, "ground_state": {"method": "r²SCAN", "program": "dft", "energy_above_hull_meV_per_atom": 9, "magnetic_order": "none"}, "notes_on_the_results": {"notes": ["The zone's boundary is listed only where a wave doubles the cell. The softest mode there has 44% of its kinetic energy on O, 29% on Si and 26% on Mg.", "The remaining notes are on the crystal's structure and ground state.", "The crystal lies 9 meV per atom above another structure of this formula, a measured one (COD 1548551) in space group P2_1/c."]}, "run_times": {"this_property": ["r²SCAN single point, 33 runs (20 atoms, 64 k-points): 9 to 19 s each on 4 vCPUs (AMD EPYC), summing to 8.3 min.", "r²SCAN single point, 46 runs (40 atoms, 32 k-points): 8 to 18 s each on 16 vCPUs (AMD EPYC), summing to 11 min.", "r²SCAN single point, 120 runs: from 11 s (40 atoms, 32 k-points) to 56 s (80 atoms, 16 k-points) on 16 vCPUs, summing to 61 min.", "r²SCAN DFPT permittivity and Born charges with their ground state (20 atoms, 48 k-points, further k-points of its own for the field's response): 8 s on 16 vCPUs (AMD EPYC).", "phonopy, phonon spectrum and thermal properties from given force constants (20 atoms): 7 s on 4 vCPUs (AMD EPYC).", "phonopy, phonon density of states from given force constants (20 atoms): 4 s on 4 vCPUs (AMD EPYC).", "phonopy, phonon dispersion from given force constants (20 atoms): 2 s on 4 vCPUs (AMD EPYC).", "Together these used 20 vCPU-hours."]}}